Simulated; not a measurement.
{"formula": "AgRhS2", "space_group": "R-3m", "property": "Seebeck coefficient against doping and temperature", "of": {"carriers": "holes"}, "method": {"name": "Boltzmann equation at a constant relaxation time, on r²SCAN's bands with spin–orbit coupling", "program": "The DFT code and BoltzTraP2 26.3.1", "known_error": "In our tests on 18 doped crystals with gaps under 1 eV in r²SCAN, it missed 76 measured coefficients by 24 μV/K in the median, and nine in ten by under 100."}, "notes": ["BoltzTraP2 interpolated the bands from 433 k-points that symmetry leaves distinct, and misses further points near the edges by about 1 meV.", "Each mass is that of one parabolic band with as many holes and the same conductivity or Seebeck coefficient. Those are of the holes alone, and count the undoped crystal's own among them.", "The values without an axis are for grains of all orientations side by side.", "While one sign of carrier conducts, the coefficient depends on how the relaxation time changes with energy, and not on its length. The second set of values has scattering in proportion to the density of states, which in doped crystals missed measurements by more, nearly always falling short, and sometimes had the wrong sign.", "Doping only moves the Fermi level in the static crystal's bands, which is crude at 10²¹ per cm³. Phonon drag and polarons are left out, and whether the crystal can be so doped or so heated isn't calculated.", "The remaining notes are on the crystal's structure and ground state.", "r²SCAN puts Cu's and Ag's filled d levels too high, so such a compound's gap is typically 0.6 to 1.1 eV too narrow, and can close."], "caution": "Some of these results are doubtful; see the notes after them.", "structure": {"cell": {"a": 3.534, "c": 21.439}, "sites": [["Ag", "3a", 0, 0, 0], ["Rh", "3b", 0, 0, 0.5], ["S", "6c", 0, 0, 0.1107]], "relaxed_in": "r²SCAN", "starting_structure": "a calculated one from the Open Quantum Materials Database"}, "values": {"net_doping_per_cm3": [1e+18, 1e+19, 1e+20, 1e+21], "seebeck_coefficient_microvolt_per_K": {"300 K": [697, 499, 302, 120], "600 K": [763, 583, 385, 196], "900 K": [-244, 489, 433, 240]}, "seebeck_coefficient_with_scattering_by_density_of_states_microvolt_per_K": {"300 K": [668, 470, 275, 95], "600 K": [595, 538, 342, 148], "900 K": [-523, -45, 373, 191]}, "seebeck_coefficient_by_axis_microvolt_per_K": {"a": {"300 K": [703, 505, 308, 124], "600 K": [771, 592, 394, 205], "900 K": [-245, 498, 444, 251]}, "c": {"300 K": [690, 491, 295, 114], "600 K": [752, 570, 373, 182], "900 K": [-243, 476, 415, 222]}}, "conductivity_over_relaxation_time_1e18_per_ohm_m_s": {"300 K": [0.019, 0.19, 1.9, 18], "600 K": [0.018, 0.18, 1.8, 17], "900 K": [0.12, 0.18, 1.6, 16]}, "conductivity_over_relaxation_time_by_axis_1e18_per_ohm_m_s": {"a": {"300 K": [0.016, 0.16, 1.6, 16], "600 K": [0.016, 0.16, 1.6, 15], "900 K": [0.11, 0.17, 1.5, 15]}, "c": {"300 K": [0.025, 0.25, 2.5, 23], "600 K": [0.022, 0.22, 2.2, 21], "900 K": [0.14, 0.21, 1.9, 18]}}, "undoped_seebeck_coefficient_microvolt_per_K": {"600 K": -526, "900 K": -372}, "undoped_seebeck_coefficient_with_scattering_by_density_of_states_microvolt_per_K": {"600 K": -765, "900 K": -523}, "undoped_seebeck_coefficient_by_axis_microvolt_per_K": {"a": {"600 K": -540, "900 K": -373}, "c": {"600 K": -503, "900 K": -369}}, "undoped_conductivity_over_relaxation_time_1e18_per_ohm_m_s": {"600 K": 0.0045, "900 K": 0.15}, "undoped_conductivity_over_relaxation_time_by_axis_1e18_per_ohm_m_s": {"a": {"600 K": 0.0042, "900 K": 0.14}, "c": {"600 K": 0.0053, "900 K": 0.17}}, "undoped_carriers_of_each_sign_per_cm3": {"600 K": 4.5e+16, "900 K": 1.6e+18}, "fermi_level_below_the_valence_band_top_eV": {"300 K": [-0.15, -0.09, -0.03, 0.06], "600 K": [-0.35, -0.23, -0.11, 0.03], "900 K": [-0.51, -0.39, -0.21, -0.02]}, "conductivity_mass_in_electron_masses": {"300 K": [1.5, 1.5, 1.5, 1.6], "600 K": [1.6, 1.6, 1.6, 1.6], "900 K": [1.7, 1.7, 1.7, 1.8]}, "seebeck_mass_in_electron_masses": {"300 K": [4.8, 4.8, 4.8, 4.5], "600 K": [4.6, 4.6, 4.6, 4.6], "900 K": [4.5, 4.5, 4.5, 4.5]}, "highest_power_factor_over_relaxation_time_1e10_W_per_m_K2_s": {"300 K": 27, "600 K": 66, "900 K": 91}, "doping_at_that_power_factor_per_cm3": {"300 K": 6e+20, "600 K": 1e+21, "900 K": 1e+21}, "seebeck_coefficient_at_that_power_factor_microvolt_per_K": {"300 K": 153, "600 K": 196, "900 K": 240}, "gap_of_these_bands_eV": 0.9}, "ground_state": {"method": "r²SCAN", "program": "dft", "energy_above_hull_meV_per_atom": 0, "magnetic_order": "none"}, "notes_on_the_results": {"notes": ["The undoped crystal's own electrons and holes change the coefficient by 10 μV/K or more up to 10¹⁸ per cm³ at 600 K and up to 10¹⁹ at 900 K, and the second set's often at heavier doping and lower temperature too. Those values, of which some even have their sign reversed, hang on the gap, and on giving electrons and holes the same relaxation time. r²SCAN usually makes a gap too narrow. HSE06 gives these bands a gap of 1.64 eV.", "The bands have a gap of 0.90 eV, against a gap of 0.91 eV without spin–orbit coupling.", "Within 0.3 eV of their top, the valence bands have maxima at a point near k = (0, 0.16, 1.37) (one valley), at a point near k = (0.16, 0, 1.41) (one valley, 0.14 eV lower) and at a point near k = (0.27, 0.27, 1.5) (6 valleys, 0.26 eV lower). Here k is in the reciprocal axes of the conventional cell. Valleys with a barrier of under 15 meV between them count as one.", "The undoped values hang on the gap, and the coefficient above all on the assumption that electrons and holes have the same relaxation time. At 600 K they hold only for a perfect crystal, since a real one's defects can outnumber so few carriers. At 300 K the gap is too wide for the sums to give them.", "The highest power factor is sought among the dopings of 10¹⁷ to 10²¹ per cm³ that give the coefficient the carriers' own sign, and leave the Fermi level within 0.5 eV of the gap. At 600 and 900 K it is still rising at one of those limits."]}, "run_times": {"this_property": ["r²SCAN+SOC single point with band energies (4 atoms, 196 k-points, bands at 66 k-points): 18 s on 4 vCPUs (AMD EPYC).", "r²SCAN+SOC single point with band energies, 2 runs (4 atoms, 196 k-points): 11 s (bands at 192 k-points) and 12 s (bands at 215 k-points) on 16 vCPUs (AMD EPYC).", "BoltzTraP2, band interpolation and Boltzmann transport (4 atoms, 5 bands, 433 irreducible k-points): 8 s on 4 vCPUs (Intel Xeon).", "BoltzTraP2, band interpolation and search for valleys (4 atoms, 5 bands, 433 irreducible k-points): 7 s on 4 vCPUs (Intel Xeon).", "Together these used 8.3 vCPU-minutes."]}}